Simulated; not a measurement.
{"formula": "C17H20Br2O", "space_group": "P2_1", "property": "Bader charges", "method": {"name": "r²SCAN+rVV10, with Bader's analysis of the density", "program": "our DFT code", "known_error": "In our tests on over 100 crystals, our DFT code's and VASP's mean charges of an element differed by 0.01 e in the median, and by about 0.3 e at most, in perchlorates, where our DFT code's match a calculation with all the electrons."}, "notes": ["Sites are numbered by element in the order of the structure's list, and are given only where an element's atoms differ by 0.05 e or more.", "A Bader charge is not an oxidation state: in a salt it's usually smaller, and in an alloy it also counts how the atoms share the space.", "Our own script averages the atoms' charges, and gives any maximum of the density on a bond between two like atoms of a non-metal or metalloid to those atoms.", "The remaining notes are on the crystal's structure and ground state.", "In a crystal of molecules, the gap in r²SCAN+rVV10 was typically 35 to 45% narrower than by G₀W₀ in our tests."], "values": {"mean_charges_e": {"C": 0.05, "H": 0.03, "O": -1.19, "Br": -0.17}, "charges_of_unlike_sites_e": {"C1": 0.0, "C2": -0.07, "C3": -0.04, "C4": -0.02, "C5": -0.04, "C6": 0.02, "C7": -0.03, "C8": 0.01, "C9": -0.05, "C10": 0.03, "C11": 0.03, "C12": 0.04, "C13": 0.01, "C14": 0.0, "C15": -0.03, "C16": 1.08, "C17": -0.02, "H1": 0.03, "H2": -0.01, "H3": 0.04, "H4": 0.03, "H5": 0.01, "H6": 0.04, "H7": 0.05, "H8": 0.02, "H9": 0.02, "H10": 0.0, "H11": 0.04, "H12": 0.04, "H13": 0.02, "H14": 0.03, "H15": 0.05, "H16": 0.02, "H17": 0.03, "H18": 0.12, "H19": 0.02, "H20": 0.02}, "mean_basin_volumes_Å3": {"C": 8.9, "H": 6.7, "O": 18.8, "Br": 36.5}}, "structure": {"cell": {"a": 10.316, "b": 6.892, "c": 11.626, "beta": 110.55}, "sites": [["C", "2a", 0.0145, 0.0028, 0.018], ["C", "2a", 0.0394, 0.5121, 0.7949], ["C", "2a", 0.0566, 0.0102, 0.1455], ["C", "2a", 0.1168, 0.0018, 0.9532], ["C", "2a", 0.1274, 0.4975, 0.0487], ["C", "2a", 0.176, 0.8571, 0.5177], ["C", "2a", 0.1811, 0.5078, 0.8616], ["C", "2a", 0.2198, 0.8131, 0.6551], ["C", "2a", 0.2228, 0.5, 0.9896], ["C", "2a", 0.2468, 0.5973, 0.6741], ["C", "2a", 0.2818, 0.7857, 0.4621], ["C", "2a", 0.2887, 0.5059, 0.8018], ["C", "2a", 0.3237, 0.5743, 0.4897], ["C", "2a", 0.3321, 0.2989, 0.7782], ["C", "2a", 0.3543, 0.5257, 0.6229], ["C", "2a", 0.3858, 0.3188, 0.6721], ["C", "2a", 0.431, 0.1942, 0.889], ["H", "2a", 0.0017, 0.5189, 0.6955], ["H", "2a", 0.0754, 0.7885, 0.4699], ["H", "2a", 0.1022, 0.8738, 0.8947], ["H", "2a", 0.1033, 0.13, 0.8948], ["H", "2a", 0.1392, 0.858, 0.6904], ["H", "2a", 0.1663, 0.0167, 0.1993], ["H", "2a", 0.1631, 0.4918, 0.1483], ["H", "2a", 0.1522, 0.5218, 0.6162], ["H", "2a", 0.1622, 1.0133, 0.5019], ["H", "2a", 0.2227, 1.0006, 0.0187], ["H", "2a", 0.2444, 0.8077, 0.3629], ["H", "2a", 0.2363, 0.2131, 0.7396], ["H", "2a", 0.3142, 0.8931, 0.7056], ["H", "2a", 0.3322, 0.4962, 0.0438], ["H", "2a", 0.3767, 0.8715, 0.4999], ["H", "2a", 0.3813, 0.5803, 0.8629], ["H", "2a", 0.3854, 0.1781, 0.9601], ["H", "2a", 0.4065, 0.532, 0.4574], ["H", "2a", 0.4554, 0.0501, 0.8633], ["H", "2a", 0.4724, 0.7758, 0.0729], ["O", "2a", 0.441, 0.194, 0.6328], ["Br", "2a", 0.1672, 0.4015, 0.3917], ["Br", "2a", 0.4592, 0.1504, 0.2853]], "relaxed_in": "r²SCAN+rVV10", "starting_structure": "a measured one from the Crystallography Open Database"}, "ground_state": {"method": "r²SCAN+rVV10", "program": "our DFT code", "energy_above_hull_meV_per_atom": 120, "magnetic_order": "none"}, "notes_on_the_results": {"notes": ["The basins leave out 3% of the cell, where the density is under 0.001 electrons per bohr³."]}, "run_times": {"this_property": ["Our DFT code, r²SCAN+rVV10 single point with Bader charges (80 atoms, 48 k-points): 70 s on 16 vCPUs (Intel Xeon)."]}}